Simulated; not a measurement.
{"formula": "Ce3Br7Cl", "space_group": "P3m1", "property": "band gap", "method": {"name": "HSE06, without phonons or spin–orbit coupling", "program": "dft", "known_error": "In our tests HSE06 and r²SCAN disagreed on which magnets are half-metals, as on Co₂MnSi and Co₂FeSi, and we have no test of one spin's gap against measurement."}, "notes": ["HSE06 exaggerates a metal's splitting of the spins, and can make a half-metal of one that really has no such gap, or no moments.", "The calculation keeps the crystal's symmetry, so it could miss a gap that needs orbitals or charges to order, or atoms to pair.", "The remaining notes are on the crystal's structure and ground state.", "r²SCAN leaves the 4f electron of trivalent Ce at the Fermi level, which can make an insulator a metal. A partly filled 4f shell has several states in r²SCAN, and a calculation can end in one that is up to 0.1 eV per atom above the lowest.", "Without a U, r²SCAN+rVV10 can turn an insulating oxide or halide with moments into a metal.", "r²SCAN+rVV10 can give a metal moments that are too large, or that the real one lacks, and can choose the wrong order."], "caution": "Some of these results are doubtful; see the notes after them.", "values": {"band_gap_eV": 0.0, "gap_of_one_spin_eV": 4.98}, "structure": {"cell": {"a": 8.783, "c": 6.159}, "sites": [["Ce", "3d", 0.1679, 0.8321, 0], ["Br", "1a", 0, 0, 0.2663], ["Br", "3d", 0.492, 0.508, 0.2621], ["Br", "3d", 0.8377, 0.1623, 0.7503], ["Cl", "1b", "1/3", "2/3", 0.7667]], "relaxed_in": "r²SCAN+rVV10", "starting_structure": "a calculated one from the Alexandria database"}, "ground_state": {"method": "r²SCAN+rVV10", "program": "dft", "energy_above_hull_meV_per_atom": 99, "band_gap_eV": 0.0, "magnetic_order": "ferromagnetic", "kind_of_order_is_decided_in_this_method": false}, "notes_on_the_results": {"notes": ["It is a half-metal in HSE06: the minority spin has a gap of 4.98 eV, with the Fermi level about 4.5 eV above the gap's lower edge.", "HSE06's state is the lower of two that were found with the d or f orbitals filled differently, by 8 meV per atom.", "In r²SCAN+rVV10 it is a half-metal too.", "The remaining notes are on the crystal's structure and ground state.", "The magnetic order is undecided, since the runs disagree on how the lowest states rank.", "The ground state's Fermi level lies less than 0.1 eV above a gap of about 0.6 eV, with 1 electron between them for every 11 atoms."]}, "run_times": {"this_property": ["HSE06 single point with band energies (11 atoms, 36 k-points, bands at 6 k-points, spin-polarised): 11 min on 16 vCPUs (Intel Xeon).", "HSE06 single point with band energies (11 atoms, 36 k-points, bands at 6 k-points, spin-polarised): 4.7 min on 32 vCPUs (Intel Xeon).", "PBEsol+U single point, 2 runs (11 atoms, 9 k-points, spin-polarised): 26 to 45 s each on 4 vCPUs (Intel Xeon).", "PBEsol+U search for the lowest filling of the orbitals (11 atoms, 9 k-points, spin-polarised, light settings): 29 s on 4 vCPUs (Intel Xeon).", "Together these used 5.6 vCPU-hours."]}}